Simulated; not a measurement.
{"formula": "Y2AuSn", "space_group": "P2_1/m", "property": "relaxed structure and formation energy", "method": {"name": "r²SCAN", "program": "our DFT code", "known_error": "On alloys and other crystals with few anions or none in our tests, it missed measured formation enthalpies by 0.05 eV per atom and volumes by 1.5% on average. Its competing phases and elements may have used any of our builds. Put on one zero, their energies agreed within 0.13 meV per atom in nine of ten, but about one magnetic run in fifty ended in another state."}, "notes": ["A learned potential took the relaxation's first steps, and DFT finished it. No distortion of lower symmetry was looked for, except any that an order of spins or orbitals brings, so the crystal may be unstable against one.", "The values with spin–orbit coupling rest on a further run, with no atom moved. All the others leave it out. In our tests on six compounds, our DFT code and VASP differed by 0.01 eV per atom on average in the coupling's effect on the formation energy.", "The hull is built from a list of measured and predicted phases of these elements, in the same method. Most of those were relaxed by a learned potential and then loosely by DFT, which in a few left the potential's cell as it was.", "In our tests the cohesive energies of 22 transition metals missed by 0.4 eV per atom on average, and a compound carries its elements' errors in proportion.", "The states at the Fermi level are averaged over about 0.1 eV.", "A label such as Y1 counts that element's sites, in the structure's order.", "The formation energy is relative to hcp Y (ferromagnetic in r²SCAN, unlike the real metal; the moments lower that metal by about 40 meV per Y atom), fcc Au and grey Sn.", "r²SCAN puts grey tin, the reference for Sn, about 0.1 eV per atom too far below white tin, the metal (against the real difference in Mehl et al., arXiv:2010.07168). So a metal's formation energy can be about 0.1 eV too high for each Sn atom, as our fit to measured intermetallics also finds, with a wide scatter. That changes its energy above the hull only where elemental Sn is a competing phase."], "structure": {"cell": {"a": 6.063, "b": 4.421, "c": 8.305, "beta": 110.71}, "sites": [["Y", "2e", 0.2108, 0.25, 0.4384], ["Y", "2e", 0.224, 0.25, 0.9185], ["Au", "2e", 0.677, 0.25, 0.2964], ["Sn", "2e", 0.6694, 0.25, 0.7911]], "relaxed_in": "r²SCAN", "before_relaxation": {"source": "a calculated one from the Alexandria database", "space_group": "P2_1/m", "cell": {"a": 6.1, "b": 4.482, "c": 8.213, "beta": 110.6}, "sites": [["Y", "2e", 0.2079, 0.25, 0.4369], ["Y", "2e", 0.2215, 0.25, 0.9184], ["Au", "2e", 0.6751, 0.25, 0.2964], ["Sn", "2e", 0.6706, 0.25, 0.7908]]}}, "values": {"formation_energy_eV_per_atom": -0.903, "energy_above_hull_meV_per_atom": 25, "cohesive_energy_eV_per_atom": 4.63, "band_gap_eV": 0.0, "states_at_fermi_level_per_eV_per_atom": 0.77, "unenhanced_sommerfeld_coefficient_mJ_per_K2_per_mol_of_atoms": 1.82, "density_g_per_cm3": 7.87, "volume_Å3_per_atom": 26.03, "magnetic_order": "none", "formation_energy_with_spin_orbit_eV_per_atom": -0.922, "band_gap_with_spin_orbit_eV": 0.0, "states_at_fermi_level_with_spin_orbit_per_eV_per_atom": 0.72, "dimensions_of_bonding": 3, "is_polar": false, "nearest_neighbours_Å": {"Au–Sn": 2.96, "Y–Au": 3.02}, "neighbours": {"Y1": "4 Au (2 at 3.02, 1 at 3.03 and 1 at 3.43 Å), 3 Sn (2 at 3.17 and 1 at 3.25 Å) and 7 Y (2 at 3.78, 2 at 3.88 and 3 at 3.96 Å)", "Y2": "3 Au (2 at 3.03 and 1 at 3.36 Å) and 4 Sn (1 at 3.15, 2 at 3.17 and 1 at 3.23 Å)", "Au": "2 Sn at 2.96 Å and 7 Y at 3.02 to 3.43 Å", "Sn": "2 Au at 2.96 Å and 7 Y at 3.15 to 3.25 Å"}, "lowest_mixture_of_other_formulas": [{"formula": "Y5Sn4", "space_group": "Pnma", "share_of_atoms": 0.45, "formation_energy_eV_per_atom": -0.891, "structure_is_from": "the Materials Project"}, {"formula": "YAu", "space_group": "Cmcm", "share_of_atoms": 0.4, "formation_energy_eV_per_atom": -0.957, "structure_is_from": "the Materials Project"}, {"formula": "YAuSn", "space_group": "F-43m", "share_of_atoms": 0.15, "formation_energy_eV_per_atom": -0.963, "structure_is_by_analogy": true}], "energy_above_that_mixture_meV_per_atom": 25}, "notes_on_the_results": {"notes": ["Another structure of this formula, one from OQMD in space group Amm2, lies 8 meV per atom below the crystal. That structure has a formation energy of −0.911 eV per atom and 26.0 Å³ per atom, and is listed with 4 atoms in its primitive cell. On its own mesh of k-points, that structure's gap is zero in r²SCAN.", "The YAuSn in the mixture lies 51 meV per atom below a measured form, which is in space group P6_3mc (COD 1510305).", "No lower state came from starting with parallel or opposed spins."]}, "run_times": {"relaxation_and_ground_state": ["The learned potential PET-MAD, first guess at the structure, which DFT may not use (8 atoms): 14 s on 4 vCPUs (Intel Xeon).", "Our DFT code, r²SCAN single point, 8 runs (8 atoms): from 12 s (168 k-points, light settings) to 33 s (168 k-points, spin-polarised, light settings) on 4 vCPUs, summing to 3.3 min.", "Our DFT code, r²SCAN single point, 3 runs: from 9 s (8 atoms, 432 k-points) to 20 s (16 atoms, 84 k-points, spin-polarised, light settings) on 16 vCPUs (AMD EPYC), summing to 48 s.", "Our DFT code, r²SCAN relaxation (8 atoms, 200 k-points, 5 steps): 10 s on 16 vCPUs (AMD EPYC).", "Our DFT code, r²SCAN single point with band energies (8 atoms, 240 k-points, bands at 311 k-points): 11 s on 16 vCPUs (AMD EPYC).", "Our DFT code, r²SCAN single point with density of states (8 atoms, 96 k-points, 768-point k-mesh for the density of states): 11 s on 16 vCPUs (AMD EPYC).", "Our DFT code, r²SCAN+SOC single point with density of states (8 atoms, 96 k-points, 768-point k-mesh for the density of states): 34 s on 16 vCPUs (AMD EPYC).", "Together these used 44 vCPU-minutes."]}}